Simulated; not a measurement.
{"series": "The size of Ge on a site of Co in metals", "what_changes": "the host", "about": "These values are gathered from the members' own records, and the series may have further members that aren't given here. A pair of members is compared in the methods that have both. The methods disagree on it if two put it in opposite orders, each by more than any stated margin, and it's otherwise too close to tell if one is within that margin. Signs are counted likewise. A percentage is null where the mean size is within the margin. Agreement between methods doesn't show that they're right.", "quantities": [{"quantity": "the relaxation volume, in Å³", "methods_and_checks": ["Plane-wave PAW DFT, from supercells' stresses, with each method on its own lattice. On about 4×4×4 k-points the main method (PBEsol, or RPBE in Fe, Co and Ni) missed 63 measured volumes of solutes and vacancies in elemental metals by just over 25% of their mean size on average, with every clear sign right, which narrowly fails a mark that was set beforehand. It was worst in iron and for both vacancies that were checked, whose contractions came out about twice the measured ones. No compound was checked. The series' departures from straight lines depend on the k-mesh, and are unsure."], "members": [{"member": "B20 CoSi", "PBEsol": 8.4, "r²SCAN": 8.4, "RPBE": 9.0}, {"member": "fluorite-type CoSi2", "PBEsol": 10.7, "r²SCAN": 10.5, "RPBE": 11.5}], "agreement": {"margin": 0.7, "all methods": {"on_each_member's_sign": {"agree": 2, "disagree": 0}, "on_each_pair's_order": {"agree": 1, "disagree": 0}}, "r²SCAN against PBEsol": {"on_each_member's_sign": {"agree": 2, "disagree": 0}, "on_each_pair's_order": {"agree": 1, "disagree": 0}, "mean_difference": -0.1, "mean_absolute_difference_as_percent_of_the_mean_size": 1.0, "mean_absolute_difference_in_changes_between_members_as_percent_of_their_mean_size": 8.7}, "RPBE against PBEsol": {"on_each_member's_sign": {"agree": 2, "disagree": 0}, "on_each_pair's_order": {"agree": 1, "disagree": 0}, "mean_difference": 0.7, "mean_absolute_difference_as_percent_of_the_mean_size": 7.3, "mean_absolute_difference_in_changes_between_members_as_percent_of_their_mean_size": 8.7}}}]}